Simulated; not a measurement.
{"formula": "RbPrCr2O8", "space_group": "P-3m1", "property": "Bader charges", "method": {"name": "r²SCAN, with Bader's analysis of the density", "program": "our DFT code", "known_error": "In our tests on ten compounds of lanthanides with 4f in the core, our DFT code's charge on the lanthanide was 0.03 to 0.08 e higher than VASP's, and no other element's differed by more."}, "notes": ["Sites are numbered by element in the order of the structure's list, and are given only where an element's atoms differ by 0.05 e or more.", "A Bader charge is not an oxidation state: in a salt it's usually smaller, and in an alloy it also counts how the atoms share the space.", "Our own script averages the atoms' charges, and gives any maximum of the density on a bond between two like atoms of a non-metal or metalloid to those atoms.", "The remaining notes are on the crystal's structure and ground state.", "Pr is calculated as trivalent, with its 4f electrons held in the core, so their moment and levels are left out. Its PAW file is pslibrary's, regenerated with an added f projector that was set by agreement with VASP.", "Pr's filled 4f level can really lie above the anions' bands, and narrow the gap greatly.", "The gap in r²SCAN is usually too narrow, unless a real 4f level lies inside it."], "values": {"mean_charges_e": {"Rb": 0.91, "Pr": 2.36, "Cr": 2.21, "O": -0.96}, "charges_of_unlike_sites_e": {"O1": -0.79, "O2": -1.02}, "mean_basin_volumes_Å3": {"Rb": 27.0, "Pr": 18.5, "Cr": 7.4, "O": 19.5}}, "structure": {"cell": {"a": 5.841, "c": 7.961}, "sites": [["Rb", "1a", 0, 0, 0], ["Pr", "1b", 0, 0, 0.5], ["Cr", "2d", "1/3", "2/3", 0.2388], ["O", "2d", "1/3", "2/3", 0.0387], ["O", "6i", 0.1791, 0.8209, 0.3079]], "relaxed_in": "r²SCAN", "starting_structure": "a calculated one from the Alexandria database"}, "ground_state": {"method": "r²SCAN", "program": "our DFT code", "energy_above_hull_meV_per_atom": 12, "magnetic_order_without_4f_moments": "none"}, "notes_on_the_results": {"notes": ["The basins leave out 8% of the cell, where the density is under 0.001 electrons per bohr³."]}, "run_times": {"this_property": ["Our DFT code, r²SCAN single point with Bader charges (12 atoms, 240 k-points): 32 s on 4 vCPUs (Intel Xeon)."]}}